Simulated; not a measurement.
{"formula": "Cu2GaS3", "space_group": "Cc", "property": "relaxed structure and formation energy", "method": {"name": "r²SCAN", "program": "dft", "known_error": "On compounds other than oxides and halides in our tests, it missed measured formation enthalpies by 0.06 eV per atom and volumes by 1.6% on average. Its competing phases and elements may have used any of our builds. Put on one zero, their energies agreed within 0.13 meV per atom in nine of ten, but about one magnetic run in fifty ended in another state."}, "notes": ["A learned potential took the relaxation's first steps, and DFT finished it. No distortion of lower symmetry was looked for, except any that an order of spins or orbitals brings, so the crystal may be unstable against one.", "The hull is built from a list of measured and predicted phases of these elements, in the same method. Most of those were relaxed by a learned potential and then loosely by DFT, which in a few left the potential's cell as it was.", "In our tests the cohesive energies of 22 transition metals missed by 0.4 eV per atom on average, and a compound carries its elements' errors in proportion.", "The states at the Fermi level are averaged over about 0.1 eV.", "A label such as Cu1 counts that element's sites, in the structure's order.", "The formation energy is relative to fcc Cu, α-Ga and orthorhombic S₈.", "Our list of phases has no other structure of this formula, so none was compared."], "values": {"formation_energy_eV_per_atom": -0.585, "energy_above_hull_meV_per_atom": 0, "cohesive_energy_eV_per_atom": 3.83, "band_gap_eV": 0.0, "states_at_fermi_level_per_eV_per_atom": 0.5, "unenhanced_sommerfeld_coefficient_mJ_per_K2_per_mol_of_atoms": 1.17, "density_g_per_cm3": 4.46, "volume_Å3_per_atom": 18.19, "magnetic_order": "none", "dimensions_of_bonding": 3, "is_polar": true, "nearest_neighbours_Å": {"Cu–S": 2.25, "Ga–S": 2.27}, "neighbours": {"Cu1": "4 S (2 at 2.25, 1 at 2.26 and 1 at 2.32 Å) [CuS₄ tetrahedron]", "Cu2": "4 S (3 at 2.26 and 1 at 2.31 Å) [CuS₄ tetrahedron]", "Ga": "4 S (2 at 2.27, 1 at 2.31 and 1 at 2.32 Å) [GaS₄ tetrahedron]", "S1": "2 Cu at 2.31 and 2.32 Å and 2 Ga at 2.31 and 2.32 Å", "S2": "3 Cu (1 at 2.25 and 2 at 2.26 Å) and 1 Ga at 2.27 Å", "S3": "3 Cu (1 at 2.25 and 2 at 2.26 Å) and 1 Ga at 2.27 Å"}, "shortest_distances_of_other_pairs_Å": {"Cu–Ga": 3.62, "Cu–Cu": 3.68, "Ga–Ga": 3.74}, "lowest_mixture_of_other_formulas": [{"formula": "Cu5Ga2S7", "space_group": "C2", "share_of_atoms": 0.778, "formation_energy_eV_per_atom": -0.543, "structure_is_by_analogy": true}, {"formula": "CuGaS2", "space_group": "I-42d", "share_of_atoms": 0.222, "formation_energy_eV_per_atom": -0.712, "structure_is_from": "the Materials Project"}], "energy_above_that_mixture_meV_per_atom": -4}, "structure": {"cell": {"a": 6.464, "b": 11.183, "c": 6.404, "beta": 109.46}, "sites": [["Cu", "4a", 0, 0.0832, 0], ["Cu", "4a", 0.0108, 0.2489, 0.5015], ["Ga", "4a", 0.0152, 0.4138, 0.0103], ["S", "4a", 0.3803, 0.0837, 0.127], ["S", "4a", 0.3818, 0.2517, 0.6279], ["S", "4a", 0.3872, 0.416, 0.1275]], "relaxed_in": "r²SCAN", "before_relaxation": {"source": "a calculated one from the Alexandria database", "space_group": "Cc", "cell": {"a": 6.523, "b": 11.276, "c": 6.463, "beta": 109.43}, "sites": [["Cu", "4a", 0, 0.0833, 0], ["Cu", "4a", 0.0106, 0.2486, 0.5013], ["Ga", "4a", 0.0155, 0.4137, 0.0108], ["S", "4a", 0.3797, 0.0842, 0.1266], ["S", "4a", 0.3813, 0.2521, 0.6284], ["S", "4a", 0.3881, 0.4161, 0.1281]]}}, "notes_on_the_results": {"notes": ["Through its 4 S, each Cu shares corners with 7 Cu (Cu–S–Cu 109 to 111°) and 5 Ga. Through its 4 S, Ga shares corners with 10 Cu and 2 Ga (Ga–S–Ga 108°).", "The relaxed crystal is itself among the listed phases, one from Alexandria.", "No lower state came from starting with parallel or opposed spins."]}, "run_times": {"relaxation_and_ground_state": ["The learned potential PET-MAD, first guess at the structure, which DFT may not use (12 atoms): 19 s on 4 vCPUs (AMD EPYC).", "r²SCAN single point, 2 runs (12 atoms): 22 s (180 k-points, light settings) and 36 s (36 k-points, spin-polarised) on 4 vCPUs (AMD EPYC).", "r²SCAN single point, 9 runs: from 16 s (12 atoms, 180 k-points, spin-polarised, light settings) to 35 s (24 atoms, 90 k-points, spin-polarised, light settings) on 16 vCPUs (AMD EPYC), summing to 4.0 min.", "r²SCAN relaxation (12 atoms, 192 k-points, 4 steps): 18 s on 16 vCPUs (AMD EPYC).", "r²SCAN single point with band energies (12 atoms, 6×6×6 k-mesh, bands at 282 k-points): 35 s on 16 vCPUs (AMD EPYC).", "Together these used 82 vCPU-minutes."]}}